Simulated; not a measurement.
{"material": "amorphous Ta₆₇Ba₃₃ oxide", "nominal_atomic_percent": {"Ba": 10.98, "O": 66.72, "Ta": 22.3}, "how_its_cells_were_made": "The learned potential PET-MAD-S 1.6 cooled 6 melts of about 99 atoms (starting temperature 4200 to 4500 K) at 91 to 99 K/ps, with its pressure corrected to DFT's, to 45% of their starting temperature, and then to 300 K in a few ps. VASP, in r²SCAN+rVV10 without spin, then relaxed each glass's atoms and volume at 0 K. Springs kept the hot anions from pairing. So fast a quench leaves more disorder than a real glass has, and the composition may really crystallise or unmix.", "cell": "Number 1 of 6. One cell's values scatter about the glass's.", "atoms_in_the_cell": {"Ba": 11, "O": 66, "Ta": 22}, "structure": {"method": "A learned potential's quench, last relaxed in r²SCAN+rVV10 by our DFT code.", "cubic_cell_side_angstrom": 11.788, "positions_angstrom": {"Ba": [[2.08, 6.21, 3.85], [7.11, 1.72, 9.16], [7.64, 7.76, 7.58], [7.82, 2.53, 4.94], [6.3, 6.23, 3.08], [10.05, 0.68, 0.66], [1.39, 9.96, 6.35], [11.4, 1.78, 7.9], [8.93, 7.91, 0.38], [1.76, 5.35, 7.6], [7.88, 9.94, 3.64]], "O": [[1.12, 0.91, 5.13], [3.33, 6.76, 9.35], [8.62, 1.35, 7.06], [3.16, 7.64, 5.84], [1.47, 3.46, 3.96], [4.26, 7.78, 2.53], [3.42, 8.05, 11.47], [7.81, 2.46, 11.72], [9.28, 5.08, 11.54], [8.17, 1.1, 2.45], [0.31, 11.71, 2.44], [1.66, 4.57, 0.12], [10.25, 6.0, 9.12], [11.06, 3.11, 11.66], [9.65, 0.13, 4.86], [1.59, 0.02, 8.29], [1.15, 9.87, 1.13], [3.53, 4.23, 5.6], [9.61, 8.51, 9.24], [4.12, 10.39, 5.12], [0.84, 6.69, 10.26], [3.64, 10.3, 1.06], [0.33, 7.68, 7.5], [0.04, 9.39, 9.84], [11.3, 0.01, 10.08], [11.12, 2.22, 2.76], [6.06, 2.77, 7.04], [3.89, 1.41, 5.3], [1.92, 6.91, 1.23], [2.24, 0.03, 11.23], [6.47, 4.4, 10.22], [6.11, 0.47, 0.33], [5.18, 9.96, 10.65], [5.77, 7.34, 9.79], [4.91, 8.96, 7.79], [9.46, 4.71, 3.94], [11.6, 10.47, 4.45], [10.68, 10.81, 7.46], [6.29, 4.7, 5.12], [11.4, 7.76, 3.51], [7.93, 9.98, 6.24], [9.19, 10.43, 11.21], [9.4, 3.12, 9.23], [6.08, 8.02, 5.15], [1.92, 8.87, 3.28], [10.15, 9.73, 2.02], [9.4, 7.26, 5.78], [11.67, 5.45, 5.03], [1.65, 2.87, 6.93], [1.61, 1.84, 1.19], [6.97, 6.19, 0.57], [6.92, 9.31, 1.04], [6.85, 3.82, 1.79], [2.63, 9.55, 9.29], [6.0, 5.73, 7.71], [10.81, 2.45, 5.23], [8.7, 7.29, 3.04], [6.49, 0.24, 4.94], [5.58, 10.84, 2.67], [8.44, 11.15, 8.7], [11.72, 4.74, 2.31], [3.09, 0.25, 2.87], [4.06, 4.36, 8.39], [5.44, 1.76, 2.91], [4.09, 5.29, 11.24], [0.28, 3.93, 9.24]], "Ta": [[9.98, 6.65, 4.23], [7.51, 4.53, 0.05], [0.01, 9.56, 2.8], [10.47, 4.3, 10.04], [2.91, 8.57, 1.65], [4.3, 8.64, 9.67], [9.03, 11.36, 6.71], [5.26, 4.32, 6.59], [2.43, 2.58, 5.35], [9.95, 10.42, 9.57], [5.6, 10.49, 0.76], [4.9, 0.23, 4.1], [11.34, 0.75, 4.15], [6.8, 1.86, 1.56], [11.19, 3.89, 4.04], [2.04, 11.74, 1.43], [0.6, 3.43, 1.11], [5.03, 5.53, 9.5], [11.36, 7.59, 9.11], [2.48, 6.29, 11.26], [4.61, 8.76, 5.91], [1.37, 10.94, 9.84]]}}, "density": {"method": "The volume that VASP's r²SCAN+rVV10 gave after the learned potential's quench.", "known_error": "It was 4% from the measured density (root mean square) in 45 oxide glasses and dense films.", "g_per_cm3": 6.64}, "thermal_conductivity": {"method": "Calculated by the harmonic theory of Allen and Feldman, in r²SCAN+rVV10 without spin, by our plane-wave PAW DFT code. That relaxed the cell's atoms again at its volume, to 0.003 eV/Å, and found its force constants by perturbation theory, at 500 eV and Γ. They were interpolated to 4×4×4 wavevectors, with the long-ranged forces of the Born charges. A mode's diffusivity sums its couplings to the others by the heat flux, and we gave that sum's delta function a Gaussian's standard deviation of 0.95 meV, which is four spacings of the lower half of the modes. The modes have Bose–Einstein statistics, and the structure is frozen at every temperature. Anharmonicity, the long free paths of sound waves, any electrons' heat and a film's interfaces are left out.", "known_error": "It usually reads low, and it failed its check on films. For about 55 bulk oxide glasses at room temperature, it gave a median 0.8 of the measured value, and 0.65 to 1.1 for eight in ten. About a quarter of those were measured as diffusivities, which we multiplied by our own heat capacities. For 19 oxide and nitride films the median was 0.8 too, but that range was 0.5 to 1.6, and it predicted the changes between one laboratory's films no better than assuming none. In–Zn and In–Ga–Zn oxides read 0.45 to 0.75, and no oxide of Hf or Zr could be checked. Other temperatures are nearly unchecked, and the cold values can be much lower still, as Si₃N₄'s was at 100 K.", "at_300_k_w_per_m_k": 0.456, "along_x_y_and_z_at_300_k_w_per_m_k": [0.404, 0.519, 0.445], "by_temperature_w_per_m_k": {"100 K": 0.275, "150 K": 0.344, "200 K": 0.393, "250 K": 0.429, "300 K": 0.456, "400 K": 0.491, "500 K": 0.512, "600 K": 0.525}}, "dielectric_response": {"method": "Perturbation theory in r²SCAN+rVV10 by our DFT code, on a shifted 2×2×2 mesh, with the ions' part from the harmonic modes at Γ. One soft mode can dominate that part in a cell.", "known_error": "These weren't themselves checked against measurements. In 356 oxide cells both constants were a median 2% above those of a method in VASP, whose static constant erred by about 25% against measured oxides. That one was 1.6 to 1.8 times too high for five of nine films with much La or Zr, and only 0.4 to 0.6 of the four highest measured constants, those of Nb₂O₅, SrTa₂O₆, LaLuO₃ and a bismuth borate.", "electronic_dielectric_constant": 3.55, "static_dielectric_constant": 12.0, "mean_born_charges_e": {"Ba": 2.84, "O": -2.2, "Ta": 5.19}}, "run_times": ["r²SCAN+rVV10 relaxation, perturbation theory with a field and Allen–Feldman sums in our DFT code (99 atoms): 771 s on 16 vCPUs (AMD EPYC)."]}